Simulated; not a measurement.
{"property": "formation energy and charge levels of a defect in a 2D semiconductor or insulator", "host": "monolayer WS₂ (2H)", "formula": "WS2", "defect": "P on a site of W", "symbol": "P_W", "series": ["Atoms on a site of W, in monolayer WS₂, with what is put in changing", "Monolayers with P on the site of a cation, with the host changing"], "method": "Plane-wave PAW DFT in our DFT code, on a free-standing monolayer that repeats only in its plane, with no symmetry and no vibrations. r²SCAN+rVV10 made 79 rough relaxations in a cell of 48 sites at one k-point, from different sites, remade bonds, random moves and net spins, and from the lowest neutral shapes among 120 relaxations in the learned potential PET-MAD and in another. r²SCAN+rVV10 relaxed the lowest few at each charge in the main cell of 108 sites at Γ, and HSE06, which has no dispersion here, relaxed the lowest few of those, and each charge's shape at the next. r²SCAN+rVV10 also tried HSE06's lowest. rev-vdW-DF2 relaxed only r²SCAN+rVV10's lowest, or failing that HSE06's. Each of these three functionals has its own lattice, which is held. Forces were brought under 0.025 eV/Å. The charges from −2 to +2 were tried. The screened hybrid is a single point on HSE06's structure. It is r²SCAN with a share of exact exchange that follows the sheet's calculated screening, from 7% at short range to 100% at long range. Spin–orbit coupling is only in the values that name it, which are single points with any moment along the normal. Each listed charge's lowest state in the main cell was tested by our DFT code's search for lower electronic states. A charged cell is corrected to a lone defect by our own form of the dielectric-slab correction (after Komsa and others, Phys. Rev. X 4, 031044), with r²SCAN+rVV10's static polarisabilities and the far atoms' potentials.", "lab_check_and_known_error": "This kind missed its lab check for levels, sites and ionisation energies, and passed it for the type of doping. The levels were measured by tunnelling in Mo and W dichalcogenides on substrates, while these sheets are free, and are themselves uncertain by 0.1 to 0.35 eV. With spin–orbit shifts added, HSE06's one-electron levels missed 21 measured depths by 0.30 eV on average (14% of the gap, against a mark of 10%), mostly by being shallower, and ordered 87% of clearly different pairs rightly. Its charge transition levels missed 12 by 0.29 eV (15%), the screened hybrid's by 0.27 (14%), and both ordered only 55% rightly. HSE06 had the measured type of doping in 24 of 26 cases, and the site, shape or spin in 10 of 14, some of them measured on thicker crystals, and two hosts' ionisation energies missed by 3% on average. Before doubtful measurements were set aside those were 25 of 29, 10 of 15 and, for three hosts, 6%. No formation energy was checked against a measurement. In r²SCAN+rVV10, and mostly in Mo and W dichalcogenides, a cell about twice as large moved formation energies and levels by 0.02 eV on average (under 1% of the mean energy or gap), though a shallow carrier's can move by 0.2. In that functional VASP repeated 49 formation energies to 0.02 eV on average (0.7% of their mean size), and 99 levels to under 0.01 eV (0.3% of the gap). In 59 cases from across this kind, a search with three times the starts found an HSE06 state that was over 0.1 eV lower (4% of a typical gap) at 10 of 195 charges, by up to 0.85 eV, though at none in a Mo or W dichalcogenide.", "definitions": "A defect counts as named while its guests stay near their sites and no other atom leaves its own by most of a bond. Other defects of the same atoms, such as swaps, weren't searched in full. Charge transition levels are thermodynamic, between the lowest shapes and spins found at each charge, and include the weakly screened energy of charging a sheet in vacuum. Of the band gaps, only the screened hybrid's and G₀W₀'s have that energy too, so a level just beyond another method's edge (a negative depth) can be inside a free sheet's gap. The screened hybrid's depths can be a few tenths of an eV too large, as its gap is mostly wider than G₀W₀'s and lacks spin–orbit coupling. A substrate or a dielectric would narrow the gap, and make donors and acceptors shallower. A carrier spreads over the cell if its mean weight on the outer half of the atoms is over 60% of that on all. A charge that is only such a carrier isn't counted, and a method that doesn't hold a charge has no value for its levels. A defect that is positive at mid-gap acts as a donor, and one that is negative as an acceptor, while a neutral one may still be a deep trap. There two charges are given where a level lies within 0.1 eV, and a neutral defect's spread carrier counts as given up. The screening length is 2π times the in-plane polarisability. One-electron levels are Kohn–Sham eigenvalues above that method's valence band, aligned by the far atoms with no charge correction. They're among the ten bands on either side of the last filled one, less those that spread over the cell. Without spin or spin–orbit coupling each holds two electrons. HSE06's solid reservoirs have r²SCAN+rVV10's cells, which are scaled to its own minimum unless they hold layers, chains or molecules. In a limit that is rich in one of the host's elements, the monolayer sets the other's, and no further compound is considered. A method in which the monolayer is unstable against its elements has no such limits. Heights count from the bent sheet, and nearest atoms are in Å from the defect's middle, with z along the normal. Moments are Hirshfeld's. A small v is a vacancy.", "notes": ["P_W(+1) has another spin within 0.05 eV in HSE06, so its spin is undecided.", "P_W(+1) ended with other moments in r²SCAN+rVV10 with spin–orbit coupling than it started with.", "In HSE06 the level to the charge +2 lies well inside the valence band, and isn't listed.", "In HSE06 the level to the charge -2 lies well inside the conduction band, and isn't listed."], "host_values": {"lattice_constants_Å": {"HSE06": [3.159], "r²SCAN+rVV10": [3.17], "rev-vdW-DF2": [3.173]}, "bonds_in_HSE06_Å": {"W–S": [2.4]}, "band_gap_eV": {"HSE06": 2.36, "screened hybrid": 2.93, "r²SCAN+rVV10": 1.97, "rev-vdW-DF2": 1.86, "r²SCAN+rVV10 with spin–orbit coupling": 1.71, "G₀W₀ from r²SCAN, on HSE06's structure": 2.7}, "valence_band_from_the_vacuum_eV": {"HSE06": -6.11, "screened hybrid": -6.43, "r²SCAN+rVV10": -5.95, "rev-vdW-DF2": -5.93, "r²SCAN+rVV10 with spin–orbit coupling": -5.72}, "static_screening_length_in_r²SCAN+rVV10_Å": 37.7, "formation_energy_eV_per_formula_unit": {"HSE06": -2.74, "r²SCAN+rVV10": -2.55, "rev-vdW-DF2": -2.49}}, "formation_energy_when_neutral_eV": {"from black P and bcc W": {"HSE06": 5.68, "r²SCAN+rVV10": 5.33, "rev-vdW-DF2": 5.12}, "on the two limits": "They are lower bounds, since a guest's own compounds with the host's elements may form first, which can raise them by several eV.", "W-rich, with P from black P": {"HSE06": 5.68, "r²SCAN+rVV10": 5.33, "rev-vdW-DF2": 5.12}, "S-rich, with P from black P": {"HSE06": 2.94, "r²SCAN+rVV10": 2.78, "rev-vdW-DF2": 2.63}}, "charge_with_the_Fermi_level_at_mid_gap": {"HSE06": "0 or -1", "screened hybrid": "0 or -1", "r²SCAN+rVV10": "0 or -1", "rev-vdW-DF2": "0 or -1"}, "charges_stable_within_the_gap": {"HSE06": [1, 0, -1], "screened hybrid": [1, 0, -1]}, "charge_transition_levels": [{"transition": "(+1/0)", "from_the_vacuum_eV": {"HSE06": -5.89, "screened hybrid": -5.9, "r²SCAN+rVV10": -5.9, "rev-vdW-DF2": -5.99, "r²SCAN+rVV10 with spin–orbit coupling": -5.86}, "above_the_valence_band_eV": {"HSE06": 0.22, "screened hybrid": 0.53, "r²SCAN+rVV10": 0.06, "rev-vdW-DF2": -0.06, "r²SCAN+rVV10 with spin–orbit coupling": -0.14}, "below_the_conduction_band_eV": {"HSE06": 2.14, "screened hybrid": 2.39, "r²SCAN+rVV10": 1.92, "rev-vdW-DF2": 1.92, "r²SCAN+rVV10 with spin–orbit coupling": 1.85}}, {"transition": "(0/-1)", "from_the_vacuum_eV": {"HSE06": -4.92, "screened hybrid": -4.92, "r²SCAN+rVV10": -4.92, "rev-vdW-DF2": -4.99, "r²SCAN+rVV10 with spin–orbit coupling": -4.89}, "above_the_valence_band_eV": {"HSE06": 1.19, "screened hybrid": 1.51, "r²SCAN+rVV10": 1.04, "rev-vdW-DF2": 0.94, "r²SCAN+rVV10 with spin–orbit coupling": 0.83}, "below_the_conduction_band_eV": {"HSE06": 1.17, "screened hybrid": 1.41, "r²SCAN+rVV10": 0.94, "rev-vdW-DF2": 0.93, "r²SCAN+rVV10 with spin–orbit coupling": 0.88}}], "agreement_of_the_methods": "HSE06, r²SCAN+rVV10 and rev-vdW-DF2 agree on the sign of the formation energy from the elements, and span 0.56 eV, or 10% of the largest. HSE06, screened hybrid, r²SCAN+rVV10 and rev-vdW-DF2 agree on its charge at mid-gap, though a level lies close to there. From the vacuum, the 4 functionals' (+1/0) levels span 0.10 eV, or 4% of HSE06's gap. From the vacuum, the 4 functionals' (0/-1) levels span 0.07 eV, or 3% of HSE06's gap.", "states": [{"charge": 1, "method": "HSE06", "net_spin_μB": 2, "structure": "One P lies 0.28 Å along the normal and 0.64 Å sideways from a site of W, with 5 S at 2.18 (×2), 2.23 (×2) and 2.40 Å and 2 W at 2.68 Å. From it, that site's other neighbours are 1 S at 3.36 Å.", "largest_moments_μB": ["W 0.31", "W 0.31", "S 0.29", "W 0.25", "W 0.25"], "Bader_charges_e": ["P +0.81"], "one_electron_levels_in_the_gap_eV": {"HSE06": ["0.13: up, filled, 68% on W, 31% on S", "1.88: up, empty, 62% on S, 27% on W, 11% on P", "2.13: up, empty, 78% on W, 21% on S", "0.79: down, empty, 57% on S, 37% on W, 5% on P", "0.90: down, empty, 66% on W, 33% on S", "2.09: down, empty, 57% on S, 35% on W, 9% on P"], "r²SCAN+rVV10 with spin–orbit coupling": ["0.01 (×2): filled", "0.29 (×2): empty", "1.32 (×2): empty"]}, "charge_correction_eV": 0.78, "nearest_atoms": ["P 0.00 0.00 0.31", "S 0.00 2.25 1.14", "S 1.50 -0.17 -1.33", "S -1.50 -0.17 -1.33", "S 1.66 -0.30 1.69", "S -1.66 -0.30 1.69", "S 0.00 2.65 -1.76", "W 1.57 -2.16 0.11", "W -1.58 -2.16 0.11", "W -1.59 3.44 -0.16", "W 1.58 3.44 -0.16", "W -3.24 0.63 0.05", "W 3.24 0.63 0.06", "S 0.00 -3.08 1.67", "S 0.00 -3.02 -1.49"], "next_states_found": [{"higher_by_eV": {"HSE06": 0.03}, "net_spin_μB": 0, "structure": "One P lies 0.28 Å along the normal and 0.63 Å sideways from a site of W, with 5 S at 2.18 (×2), 2.23 (×2) and 2.41 Å and 2 W at 2.69 Å. From it, that site's other neighbours are 1 S at 3.37 Å. Its moments are opposed (a broken-symmetry state), so this isn't a true gap between multiplets."}, {"higher_by_eV": {"HSE06": 0.11}, "net_spin_μB": 0, "structure": "One P lies 0.30 Å along the normal and 0.61 Å sideways from a site of W, with 5 S at 2.20 (×2), 2.24, 2.30 and 2.46 Å and 2 W at 2.70 Å. From it, that site's other neighbours are 1 S at 3.37 Å."}]}, {"charge": 0, "method": "HSE06", "net_spin_μB": 1, "structure": "One P lies 0.25 Å along the normal and 0.61 Å sideways from a site of W, with 5 S at 2.19, 2.21 (×2), 2.24 and 2.41 Å and 2 W at 2.70 Å. From it, that site's other neighbours are 1 S at 3.31 Å.", "largest_moments_μB": ["W 0.35", "W 0.21", "S 0.10", "W 0.08"], "Bader_charges_e": ["P +0.79"], "one_electron_levels_in_the_gap_eV": {"HSE06": ["0.20: up, filled, 49% on S, 48% on W", "0.35: up, filled, 64% on W, 34% on S", "2.03: up, empty, 60% on S, 30% on W, 10% on P", "0.38: down, filled, 49% on W, 48% on S", "1.06: down, empty, 55% on W, 42% on S", "2.14: down, empty, 58% on S, 34% on W, 9% on P"], "r²SCAN+rVV10 with spin–orbit coupling": ["0.05: filled", "0.19: filled", "0.23: filled", "0.51: empty", "1.34: empty", "1.42: empty"]}, "nearest_atoms": ["P 0.00 0.00 0.28", "S 0.06 2.24 1.16", "S 1.53 -0.16 -1.32", "S -1.66 -0.34 1.67", "S 1.69 -0.30 1.67", "S -1.51 -0.25 -1.35", "S 0.02 2.61 -1.76", "W -1.56 -2.19 0.09", "W 1.61 -2.16 0.09", "W -1.53 3.41 -0.17", "W 1.64 3.40 -0.11", "W 3.26 0.62 0.06", "W -3.22 0.58 0.04", "S 0.03 -3.10 1.65", "S 0.03 -3.04 -1.49"]}, {"charge": -1, "method": "HSE06", "net_spin_μB": 0, "structure": "One P lies 0.22 Å along the normal and 0.59 Å sideways from a site of W, with 5 S at 2.21 (×4) and 2.37 Å and 2 W at 2.71 Å. From it, that site's other neighbours are 1 S at 3.27 Å.", "Bader_charges_e": ["P +0.82"], "one_electron_levels_in_the_gap_eV": {"HSE06": ["0.55: filled, 60% on S, 36% on W", "0.60: filled, 66% on W, 32% on S", "2.24: empty, 58% on S, 34% on W, 9% on P"], "r²SCAN+rVV10 with spin–orbit coupling": ["0.33 (×2): filled", "0.45 (×2): filled", "1.52 (×2): empty"]}, "charge_correction_eV": 0.78, "nearest_atoms": ["P 0.00 0.00 0.24", "S -1.90 -1.10 1.14", "S 0.96 -1.21 -1.34", "S -0.57 1.43 -1.34", "S -0.55 1.61 1.65", "S 1.12 -1.28 1.65", "S -2.23 -1.29 -1.77", "W 2.69 -0.29 0.08", "W 1.10 2.48 0.08", "W -3.71 -0.30 -0.13", "W -2.12 -3.06 -0.13", "W -2.14 2.51 0.05", "W 1.10 -3.11 0.05", "S 2.68 1.55 1.64", "S 2.64 1.53 -1.50"]}], "lowest_neutral_shapes_of_the_search": [{"method": "r²SCAN+rVV10, roughly, in the small cell", "above_the_lowest_eV": 0.0, "net_spin_μB": 1, "structure": "One P lies 0.25 Å along the normal and 0.63 Å sideways from a site of W, with 5 S at 2.21 (×2), 2.23, 2.27 and 2.47 Å and 2 W at 2.69 Å. From it, that site's other neighbours are 1 S at 3.34 Å."}, {"method": "r²SCAN+rVV10, roughly, in the small cell", "above_the_lowest_eV": 0.09, "net_spin_μB": 1, "structure": "One P lies 0.58 Å sideways from a site of W, with 4 S at 2.26 Å and 2 W at 2.72 Å. From it, that site's other neighbours are 2 S at 2.91 and 2.93 Å."}], "run_times": ["r²SCAN+rVV10 single point in our DFT code (48 atoms): 13 s on 4 vCPUs (AMD EPYC).", "r²SCAN+rVV10 rough relaxations of the search, up to eight in turn, in our DFT code, 16 runs (48 atoms): 71 to 981 s each on 4 vCPUs (AMD EPYC 9755).", "relaxations with a learned potential, and not DFT (48 atoms): 14 s on one shared H100.", "relaxations with the learned potential PET-MAD, and not DFT (48 atoms): 144 s on 16 vCPUs (AMD EPYC).", "r²SCAN+rVV10 single point in our DFT code, 7 runs (108 atoms): 21 to 132 s each on 16 vCPUs (AMD EPYC, AMD EPYC 9755, Intel Xeon 6975P-C).", "r²SCAN+rVV10 relaxation in our DFT code, 10 runs (108 atoms): 66 to 212 s each on 16 vCPUs (AMD EPYC 9755, Intel Xeon 6975P-C).", "HSE06 single point in our DFT code (108 atoms): 15 s on one H200.", "HSE06 relaxation in our DFT code, 10 runs (108 atoms): 16 to 23 s each on one H100.", "HSE06 search for a lower electronic state in our DFT code, 5 runs (108 atoms): 38 to 42 s each on one H100.", "r²SCAN+rVV10 search for a lower electronic state in our DFT code, 6 runs (108 atoms): 201 to 985 s each on 16 vCPUs (AMD EPYC 9755, Intel Xeon 6975P-C).", "screened hybrid single point in our DFT code (108 atoms): 20 s on one H200.", "screened hybrid single point with a search for a lower electronic state in our DFT code, 5 runs (108 atoms): 38 to 88 s each on one H100.", "rev-vdW-DF2 single point in our DFT code (108 atoms): 19 s on 16 vCPUs (AMD EPYC).", "rev-vdW-DF2 relaxation with a search for a lower electronic state in our DFT code, 5 runs (108 atoms): 112 to 262 s each on 16 vCPUs (AMD EPYC 9755, Intel Xeon 6975P-C).", "r²SCAN+rVV10 spin–orbit single point in our DFT code (108 atoms): 9 s on one H200.", "r²SCAN+rVV10 spin–orbit single point with a search for a lower electronic state in our DFT code, 5 runs (108 atoms): 17 to 57 s each on one H100."]}